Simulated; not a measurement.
{"series": "the step X–H → bare X + H in a nearby bond, in a cell of charge +1 (X is the site's own atom), at the dangling bonds in a stack of HfO₂ on Si(001)", "what_changes": "the site", "about": "These values are gathered from the members' own records, and the series may have further members that aren't given here. A pair of members is compared in the methods that have both. The methods disagree on it if two put it in opposite orders, each by more than any stated margin, and it's otherwise too close to tell if one is within that margin. Signs are counted likewise. A percentage is null where the mean size is within the margin. Agreement between methods doesn't show that they're right.", "quantities": [{"quantity": "the reverse barrier, in eV", "methods_and_checks": ["Plane-wave PAW DFT, with waves that fade out about a cutoff of 510 eV and end at 561, the one k-point (¼, ¼, ¼) and 0.01 eV of Gaussian smearing. A learned potential proposed each route, and r²SCAN and HSE06 each relaxed its ends and its elastic band, unless a member's note says otherwise. The other hybrids are single points on HSE06's path, and the other functionals on r²SCAN's. Each member has its own lowest route, so the partner atoms can differ, as well as what the series changes. A route has a start and an end. Each is this route's own local minimum, with the reactants or the products side by side, and their lowest form can lie well under it. Against 10 measured activation energies of H₂'s reaction with dangling bonds and of the H's loss, with zero-point terms, HSE06 was 0.35 eV off on average (16% of their size). That missed our marks, but beat predicting no change between like cases. The others' mean misses were: HISS 0.36 eV (17%), r²SCAN 0.39 eV (18%). At the Si and Ge of a channel, its barriers counted from H₂ in the gas were on average 0.33 eV too low (21%), and its energies to free an H atom 0.48 eV too high (18%). Some of the measured barriers count from H₂ dissolved in the oxide, which could move that first error by 0.1 eV (6%) either way. Those are all in Si, SiGe, SiC or SiO₂, and no other material's, passivant's or step's energy was checked. For HfO₂ on Si(001), the HSE06 barrier for holes from Si into amorphous HfO₂, as a mean over its interfaces, is 0.20 eV (8%) under the median of 6 laboratories' measurements, which span 0.6 eV. For HfO₂ on Si(001), the HSE06 barrier for electrons from the valence edge of Si into amorphous HfO₂, as a mean over its interfaces, is 0.07 eV (2%) under one laboratory's measurement. "], "members": [{"member": "a dangling bond on Si, backed by three Si, at H111, 0.6 Å into the Si from interface 1, the upper (001) face of Si under HfO₂", "HSE06": 0.97, "HISS": 1.12, "r²SCAN": 0.93}, {"member": "a dangling bond on Si, backed by three Si, at H124, 0.7 Å into the Si from interface 2, the lower (001) face of Si under HfO₂", "note": "In r²SCAN Si6 doesn't end bare, but bonded to Hf169 too. The hybrids' values are single points on r²SCAN's path. In r²SCAN another route's end, with the products placed otherwise, lies 0.07 eV under this one's, so the barrier from there is that much higher. In HSE06, HISS and r²SCAN throughout the step a carrier stays in the stack's own bands, or on atoms further from the site, so the reacting atoms have another charge than the cell's, and the energies have no correction.", "HSE06": 0.55, "HISS": 0.66, "r²SCAN": 0.54}, {"member": "a dangling bond on Si, backed by two Si and one O, at H113, 0.4 Å into the Si from interface 1, the upper (001) face of Si under HfO₂", "HSE06": 0.9, "HISS": 1.04, "r²SCAN": 0.85}, {"member": "a dangling bond on Si, backed by two Si and one O, at H122, 0.6 Å into the Si from interface 2, the lower (001) face of Si under HfO₂", "HSE06": 0.58, "HISS": 0.73, "r²SCAN": 0.52}], "agreement": {"margin": 0.05, "all methods": {"on_each_member's_sign": {"agree": 4, "disagree": 0}, "on_each_pair's_order": {"agree": 5, "disagree": 0, "too_close_to_tell": 1}}, "HISS against HSE06": {"on_each_member's_sign": {"agree": 4, "disagree": 0}, "on_each_pair's_order": {"agree": 5, "disagree": 0, "too_close_to_tell": 1}, "mean_difference": 0.138, "mean_absolute_difference_as_percent_of_the_mean_size": 18.3, "mean_absolute_difference_in_changes_between_members_as_percent_of_their_mean_size": 8.2}, "r²SCAN against HSE06": {"on_each_member's_sign": {"agree": 4, "disagree": 0}, "on_each_pair's_order": {"agree": 5, "disagree": 0, "too_close_to_tell": 1}, "mean_difference": -0.04, "mean_absolute_difference_as_percent_of_the_mean_size": 5.3, "mean_absolute_difference_in_changes_between_members_as_percent_of_their_mean_size": 10.1}}}, {"quantity": "the top's height over the separated reactants, with the site neutral, any molecule in the gas and any carrier at the band edge of Si, in eV", "methods_and_checks": ["Plane-wave PAW DFT, with waves that fade out about a cutoff of 510 eV and end at 561, the one k-point (¼, ¼, ¼) and 0.01 eV of Gaussian smearing. A learned potential proposed each route, and r²SCAN and HSE06 each relaxed its ends and its elastic band, unless a member's note says otherwise. The other hybrids are single points on HSE06's path, and the other functionals on r²SCAN's. Each member has its own lowest route, so the partner atoms can differ, as well as what the series changes. A route has a start and an end. Each is this route's own local minimum, with the reactants or the products side by side, and their lowest form can lie well under it. Against 10 measured activation energies of H₂'s reaction with dangling bonds and of the H's loss, with zero-point terms, HSE06 was 0.35 eV off on average (16% of their size). That missed our marks, but beat predicting no change between like cases. The others' mean misses were: HISS 0.36 eV (17%), r²SCAN 0.39 eV (18%). At the Si and Ge of a channel, its barriers counted from H₂ in the gas were on average 0.33 eV too low (21%), and its energies to free an H atom 0.48 eV too high (18%). Some of the measured barriers count from H₂ dissolved in the oxide, which could move that first error by 0.1 eV (6%) either way. Those are all in Si, SiGe, SiC or SiO₂, and no other material's, passivant's or step's energy was checked. For HfO₂ on Si(001), the HSE06 barrier for holes from Si into amorphous HfO₂, as a mean over its interfaces, is 0.20 eV (8%) under the median of 6 laboratories' measurements, which span 0.6 eV. For HfO₂ on Si(001), the HSE06 barrier for electrons from the valence edge of Si into amorphous HfO₂, as a mean over its interfaces, is 0.07 eV (2%) under one laboratory's measurement. "], "members": [{"member": "a dangling bond on Si, backed by three Si, at H111, 0.6 Å into the Si from interface 1, the upper (001) face of Si under HfO₂", "HSE06": 2.16, "HISS": 2.15, "r²SCAN": 2.27}, {"member": "a dangling bond on Si, backed by two Si and one O, at H113, 0.4 Å into the Si from interface 1, the upper (001) face of Si under HfO₂", "HSE06": 2.5, "HISS": 2.48, "r²SCAN": 2.63}, {"member": "a dangling bond on Si, backed by two Si and one O, at H122, 0.6 Å into the Si from interface 2, the lower (001) face of Si under HfO₂", "HSE06": 2.25, "HISS": 2.24, "r²SCAN": 2.39}], "agreement": {"margin": 0.05, "all methods": {"on_each_member's_sign": {"agree": 3, "disagree": 0}, "on_each_pair's_order": {"agree": 3, "disagree": 0}}, "HISS against HSE06": {"on_each_member's_sign": {"agree": 3, "disagree": 0}, "on_each_pair's_order": {"agree": 3, "disagree": 0}, "mean_difference": -0.0133, "mean_absolute_difference_as_percent_of_the_mean_size": 0.6, "mean_absolute_difference_in_changes_between_members_as_percent_of_their_mean_size": 2.9}, "r²SCAN against HSE06": {"on_each_member's_sign": {"agree": 3, "disagree": 0}, "on_each_pair's_order": {"agree": 3, "disagree": 0}, "mean_difference": 0.127, "mean_absolute_difference_as_percent_of_the_mean_size": 5.5, "mean_absolute_difference_in_changes_between_members_as_percent_of_their_mean_size": 8.8}}}]}